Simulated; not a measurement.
{"formula": "Ru2ZrAl", "space_group": "P4/mmm", "property": "Bader charges", "method": {"name": "r²SCAN, with Bader's analysis of the density", "program": "our DFT code", "known_error": "In our tests on over 100 crystals, our DFT code's and VASP's mean charges of an element differed by 0.01 e in the median, and by about 0.3 e at most, in perchlorates, where our DFT code's match a calculation with all the electrons."}, "notes": ["A Bader charge is not an oxidation state: in a salt it's usually smaller, and in an alloy it also counts how the atoms share the space.", "Our own script averages the atoms' charges, and gives any maximum of the density on a bond between two like atoms of a non-metal or metalloid to those atoms.", "Electrons between the atoms, as in an electride, count as an atom's unless the density has a maximum there."], "caution": "The crystal's structure or ground state is in some doubt; see the notes after the results.", "values": {"mean_charges_e": {"Ru": -1.66, "Zr": 1.56, "Al": 1.76}, "mean_basin_volumes_Å3": {"Ru": 21.2, "Zr": 12.3, "Al": 6.6}}, "structure": {"cell": {"a": 3.158, "c": 6.157}, "sites": [["Ru", "2g", 0, 0, 0.266], ["Zr", "1c", 0.5, 0.5, 0], ["Al", "1d", 0.5, 0.5, 0.5]], "relaxed_in": "r²SCAN", "starting_structure": "a calculated one from the Open Quantum Materials Database"}, "ground_state": {"method": "r²SCAN", "program": "our DFT code", "energy_above_hull_meV_per_atom": 29, "magnetic_order": "none"}, "notes_on_the_results": {"notes": ["The remaining notes are on the crystal's structure and ground state.", "Another structure of this formula, one from the Materials Project in space group Fm-3m, lies 26 meV per atom below the crystal."]}, "run_times": {"this_property": ["Our DFT code, r²SCAN single point with Bader charges (4 atoms, 3,388 k-points): 27 s on 4 vCPUs (Intel Xeon)."]}}